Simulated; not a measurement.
{"formula": "MgAl2Se4", "space_group": "I-4", "property": "large polarons", "method": {"name": "r²SCAN+rVV10, by Fröhlich's model and Feynman's solution of it, from the band masses, the Born charges and the vibrations at Γ, with the response to a field in r²SCAN", "program": "dft", "known_error": "In our tests on six simple semiconductors and halides, the electrons' coupling lay within 20% of the value that follows from measurements in five (listed by Devreese, arXiv:cond-mat/0004497) and was half of it in CuCl (whose measured phonon we took from memory), and holes, edges of d or f bands and compounds of Pb, Bi or Po weren't tested."}, "notes": ["Spin–orbit coupling is left out. Where an edge is made of the levels of Se, other than s levels, it can change that carrier's mass severalfold, and the other values change with the mass.", "Masses are in electron masses, at the polar phonons' energy from each band edge, and α is the Fröhlich coupling. The model leaves out short-range forces, which can trap a carrier whatever its α.", "Here k is in the reciprocal vectors of the cell that is given.", "The remaining notes are on the crystal's structure and ground state.", "The gap in r²SCAN+rVV10 is typically 20 to 30% too narrow, by our tests."], "values": {"electron_frohlich_coupling": 0.705, "electron_polaron_binding_meV": 30, "electron_polaron_mass_m_e": 0.46, "hole_frohlich_coupling": null, "hole_polaron_binding_meV": null, "hole_polaron_mass_m_e": null, "mean_longitudinal_polar_phonon_meV": 42}, "structure": {"cell": {"a": 5.733, "c": 10.701}, "sites": [["Mg", "2a", 0, 0, 0], ["Al", "2b", 0, 0, 0.5], ["Al", "2c", 0, 0.5, 0.25], ["Se", "8g", 0.2341, 0.2389, 0.6343]], "relaxed_in": "r²SCAN+rVV10", "starting_structure": "a calculated one from the Alexandria database"}, "ground_state": {"method": "r²SCAN+rVV10", "program": "dft", "energy_above_hull_meV_per_atom": 0, "magnetic_order": "none"}, "notes_on_the_results": {"notes": ["ε∞ is 4.99 and ε₀ is 7.42, and 1/ε∞ − 1/ε₀, as a mean over directions, is 0.0657. The longitudinal polar modes that screen most lie between 36 and 51 meV.", "Electrons, at a point near k = (0, 0, 0.11): the conductivity mass is 0.41, and α uses ⟨√m⟩² = 0.34. Summed over the polar modes, α is 0.70, and with a mean phonon of 42 meV the length √(ħ/2mω) is 16.2 Å. The polaron is bound by 30.0 meV, and its mass is 0.46. Another valley at the zone-boundary point k = (0, 0, 1), 0.15 eV further from the gap, is left out.", "Holes, at a point near k = (0.2, 0, 0.33): the conductivity mass is 1.7, and α uses ⟨√m⟩² = 2.2. Summed over the polar modes, α is 1.79, and with a mean phonon of 42 meV the length √(ħ/2mω) is 6.4 Å. The polaron is bound by 77.0 meV, and its mass is 3.0. With the band's anisotropy, the coupling adds to the polaron's mass, to first order, as α = 2.92 would in a round band. By direction and band, the masses run from about 0.50 to 31 or more, so one mass stands for them only roughly. The conductivity mass and the polaron's mass are unsure, since they depend on how the band is interpolated and averaged between the calculated directions. The band is no ellipsoid, and by a rough estimate its warping could change the polaron's mass by over a fifth. None of these numbers for the holes counts as a value, since in some directions their band turns back short of the energy at which its mass is fitted, so that the fitted masses jump from one direction to the next, and since in r²SCAN+rVV10 another valley at a point near k = (0.02, 0, 0), or a flat stretch of the band, lies within 0.05 eV of their edge, and the model leaves that out.", "Each band within 0.12 eV of an edge is calculated out to 0.4 Å⁻¹ from it, and interpolated smoothly between the calculated directions. The conductivity mass is from the carriers' mean squared speed in those bands, by Boltzmann's weights. Their kT is set to two fifths of the phonons' energy, so that a parabolic band's current would be carried at that energy.", "For the coupling and the range of masses, a band is taken as a parabola in each direction, which understates α and the polaron's mass where it flattens further out. Where it doesn't reach the phonons' energy, the parabola is fitted where it comes nearest to that, and is rough. In the coupling, a split-off band counts by its Boltzmann factor at 300 K, or is left out if it's over 0.04 eV away and flat in some direction. A polaron's mass is the conductivity mass times the factor that Feynman's whole solution gives for the ellipsoid that best fits its band."]}, "run_times": {"this_property": ["r²SCAN+rVV10 finite-difference Γ-point phonons with their ground state (7 atoms, 4×4×4 k-mesh): 68 s on 16 vCPUs (Intel Xeon).", "r²SCAN DFPT permittivity and Born charges with their ground state (7 atoms, 4×4×4 k-mesh, further k-points of its own for the field's response): 45 s on 4 vCPUs (Intel Xeon).", "r²SCAN+rVV10 single point with band energies, 8 runs (7 atoms, 4×4×4 k-mesh): from 6 s (bands at 1 k-point) to 30 s (bands at 99 k-points) on 4 vCPUs (Intel Xeon), summing to 2.1 min.", "r²SCAN+rVV10 single point with band energies (7 atoms, 4×4×4 k-mesh, bands at 393 k-points): 22 s on 16 vCPUs (Intel Xeon).", "Together these used 35 vCPU-minutes."]}}